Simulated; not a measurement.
{"series": "Knocking F, kicked with any ligands of its own, off Si(100)-(2×1), with one H on each dimer atom, along the normal, after a modification (4 in the cell, or 3.4 per nm²)", "what_changes": "the modifier, and with it the site", "about": "These values are gathered from the members' own records, and the series may have further members that aren't given here. A pair of members is compared in the methods that have both. The methods disagree on it if two put it in opposite orders, each by more than any stated margin, and it's otherwise too close to tell if one is within that margin. Signs are counted likewise. A percentage is null where the mean size is within the margin. Agreement between methods doesn't show that they're right.", "quantities": [{"quantity": "the least kick that takes it off, in eV", "methods_and_checks": ["Molecular dynamics in r²SCAN in VASP, on few k-points, with each threshold found to within 3%. Where surfaces are compared, each has one site, chosen for its few bonds to the host, and beside a foreign atom if any is. It needn't be the easiest site. A group's atoms all get the same velocity, and the threshold for a recoil of just one of them could be quite different. A sample was searched again in other functionals. Three thresholds in r²SCAN were checked against electron-beam damage. A threshold's largest part is the energy to free an atom, which was checked by 24 elements' cohesive energies, without zero-point or spin–orbit terms. In r²SCAN those are a mean of 0.36 eV (6%) off, and the differences between elements 0.51 eV (25%), of which 94% have the right sign. The three thresholds meet the marks that were set beforehand, but those differences miss theirs, of 20%, so a comparison between elemental solids is rough."], "members": [{"member": "H replaced by F: F from atom 53, with 1 bond to Si", "r²SCAN": 6.71}, {"member": "added HF: F from atom 78, with 1 bond to Si", "note": "F₃Si leaves. Its own record lists doubts.", "r²SCAN": 5.85}]}, {"quantity": "the frozen removal energy, in eV", "methods_and_checks": ["In VASP, on few k-points. The energy to take the kicked atoms far away with every atom frozen, theirs and the slab's, as single points on the r²SCAN structure. The slab and the free atoms are each neutral, and each the lowest that a few starting spins led to. The other methods start from r²SCAN's electronic states, and only rVV10 has long-range dispersion. Nothing relaxes, so it's more than a desorption energy. It can't be measured."], "members": [{"member": "H replaced by F: F from atom 53, with 1 bond to Si", "r²SCAN": 5.8, "r²SCAN+rVV10": 5.84, "PBEsol": 6.17, "RPBE": 5.58, "HSE06": 5.7}, {"member": "added HF: F from atom 78, with 1 bond to Si", "note": "Its own record lists doubts.", "r²SCAN": 6.74, "r²SCAN+rVV10": 6.77, "PBEsol": 7.03, "RPBE": 6.41, "HSE06": 6.6}], "agreement": {"margin": 0.1, "all methods": {"on_each_member's_sign": {"agree": 2, "disagree": 0}, "on_each_pair's_order": {"agree": 1, "disagree": 0}}, "r²SCAN+rVV10 against r²SCAN": {"on_each_member's_sign": {"agree": 2, "disagree": 0}, "on_each_pair's_order": {"agree": 1, "disagree": 0}, "mean_difference": 0.035, "mean_absolute_difference_as_percent_of_the_mean_size": 0.6, "mean_absolute_difference_in_changes_between_members_as_percent_of_their_mean_size": 1.1}, "PBEsol against r²SCAN": {"on_each_member's_sign": {"agree": 2, "disagree": 0}, "on_each_pair's_order": {"agree": 1, "disagree": 0}, "mean_difference": 0.33, "mean_absolute_difference_as_percent_of_the_mean_size": 5.3, "mean_absolute_difference_in_changes_between_members_as_percent_of_their_mean_size": 8.5}, "RPBE against r²SCAN": {"on_each_member's_sign": {"agree": 2, "disagree": 0}, "on_each_pair's_order": {"agree": 1, "disagree": 0}, "mean_difference": -0.275, "mean_absolute_difference_as_percent_of_the_mean_size": 4.4, "mean_absolute_difference_in_changes_between_members_as_percent_of_their_mean_size": 11.7}, "HSE06 against r²SCAN": {"on_each_member's_sign": {"agree": 2, "disagree": 0}, "on_each_pair's_order": {"agree": 1, "disagree": 0}, "mean_difference": -0.12, "mean_absolute_difference_as_percent_of_the_mean_size": 1.9, "mean_absolute_difference_in_changes_between_members_as_percent_of_their_mean_size": 4.3}}}]}